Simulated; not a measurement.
{"formula": "C7H4CuNS2", "space_group": "I-4", "property": "relaxed structure and formation energy", "method": {"name": "r²SCAN+rVV10", "program": "dft", "known_error": "On molecular and organic crystals with hydrogen in our tests, none with a Hubbard U, it put 14 formation energies 0.1 eV per atom below their measured enthalpies, and made volumes 5% too small, on average. Its competing phases and elements may have used any of our builds. Put on one zero, their energies agreed within 0.13 meV per atom in nine of ten, but about one magnetic run in fifty ended in another state."}, "notes": ["The hull is built from a list of measured and predicted phases of these elements, in the same method. Most of those were relaxed by a learned potential and then loosely by DFT, which in a few left the potential's cell as it was.", "In our tests the cohesive energies of 22 transition metals missed by 0.4 eV per atom on average, and a compound carries its elements' errors in proportion.", "The formation energy leaves out zero-point energy, which matters with so much hydrogen.", "The cohesive energy is relative to free atoms, and not to free molecules.", "An organic compound can lie far above the hull and still keep, since its bonds change only over high barriers.", "The groups are judged by their atoms' distances, and leave out bonds to metals.", "A label such as H1 counts that element's sites, in the structure's order.", "Our list of phases has no other structure of this formula, so none was compared.", "r²SCAN+rVV10 puts Cu's and Ag's filled d levels too high, so such a compound's gap is typically 0.6 to 1.1 eV too narrow, and can close."], "values": {"formation_energy_eV_per_atom": 0.035, "energy_above_hull_meV_per_atom": 215, "cohesive_energy_eV_per_atom": 5.19, "band_gap_eV": 2.24, "gap_is_direct": false, "least_direct_gap_eV": 2.26, "density_g_per_cm3": 2.05, "volume_Å3_per_atom": 12.43, "magnetic_order": "none", "covalent_groups_of_non_metals_per_formula_unit": {"C7H4NS2": 1}, "dimensions_of_bonding": 0, "is_polar": false, "nearest_neighbours_Å": {"H–C": 1.08, "N–C": 1.32, "C–C": 1.38, "C–S": 1.74, "N–Cu": 1.98}, "neighbours": {"N": "2 C at 1.32 and 1.38 Å (112° apart) and 1 Cu at 1.98 Å", "H1, H2, H3 and H4": "1 C at 1.08 Å", "Cu": "1 N at 1.98 Å, 2 S at 2.21 and 2.28 Å and 2 Cu at 2.56 Å [CuNS₂, flat, with angles of 111, 121 and 129°]", "C1, C2, C3 and C6": "1 H at 1.08 Å and 2 C at 1.38 to 1.40 Å (C–C–C 118 to 121°)", "C4": "1 N at 1.38 Å and 2 C at 1.39 and 1.41 Å", "C5": "1 N at 1.32 Å and 2 S at 1.74 Å", "C7": "2 C at 1.39 and 1.41 Å (121° apart) and 1 S at 1.74 Å", "S1": "1 C at 1.74 Å and 2 Cu at 2.21 and 2.28 Å", "S2": "2 C at 1.74 Å (90° apart)"}, "lowest_mixture_of_other_formulas": [{"formula": "C", "share_of_atoms": 0.467}, {"formula": "(NH4)2S", "space_group": "Fm-3m", "share_of_atoms": 0.275, "formation_energy_eV_per_atom": -0.377, "structure_is_from": "OQMD"}, {"formula": "CuS", "space_group": "R-3m", "share_of_atoms": 0.133, "formation_energy_eV_per_atom": -0.291, "structure_is_from": "our own calculations"}, {"formula": "(NH4)2S5", "space_group": "P2_1/c", "share_of_atoms": 0.125, "formation_energy_eV_per_atom": -0.3, "structure_is_from": "the Materials Project"}], "energy_above_that_mixture_meV_per_atom": 215}, "structure": {"cell": {"a": 10.546, "c": 13.413}, "sites": [["N", "8g", 0.0695, 0.1322, 0.3226], ["H", "8g", 0.0334, 0.3625, 0.979], ["H", "8g", 0.1166, 0.7006, 0.2733], ["H", "8g", 0.1258, 0.5908, 0.1086], ["H", "8g", 0.2006, 0.2022, 0.0072], ["Cu", "8g", 0.0362, 0.865, 0.4444], ["C", "8g", 0.0369, 0.3121, 0.0493], ["C", "8g", 0.0491, 0.7215, 0.2146], ["C", "8g", 0.0531, 0.6611, 0.1231], ["C", "8g", 0.0479, 0.1917, 0.2325], ["C", "8g", 0.0592, 0.8291, 0.6805], ["C", "8g", 0.1321, 0.2232, 0.065], ["C", "8g", 0.1373, 0.1636, 0.1576], ["S", "8g", 0.0342, 0.2247, 0.5827], ["S", "8g", 0.0575, 0.7519, 0.795]], "relaxed_in": "r²SCAN+rVV10", "before_relaxation": {"source": "a measured one from the Crystallography Open Database", "space_group": "I-4", "cell": {"a": 10.829, "c": 13.469}, "sites": [["N", "8g", 0.0695, 0.134, 0.3225], ["H", "8g", 0.0377, 0.3489, 0.9885], ["H", "8g", 0.1053, 0.7087, 0.2601], ["H", "8g", 0.1106, 0.6114, 0.1061], ["H", "8g", 0.1948, 0.2094, 0.0196], ["Cu", "8g", 0.0402, 0.865, 0.4421], ["C", "8g", 0.0413, 0.3087, 0.0495], ["C", "8g", 0.045, 0.7248, 0.2127], ["C", "8g", 0.0477, 0.6672, 0.1204], ["C", "8g", 0.05, 0.1933, 0.2318], ["C", "8g", 0.0643, 0.8315, 0.6795], ["C", "8g", 0.1355, 0.226, 0.0677], ["C", "8g", 0.1399, 0.1682, 0.1594], ["S", "8g", 0.0287, 0.2218, 0.583], ["S", "8g", 0.0659, 0.7518, 0.7917]]}}, "measured": ["Measured at an unlisted temperature: a = 10.829 Å and c = 13.469 Å (Inorganic Chemistry, 2009; COD 4301775). The relaxed volume is 5.5% smaller. In the measured cell, the relaxed fractional coordinates put every atom but H within 0.11 Å of its measured place, and every H within 0.28 Å. A measured place of H is often rough, above all where it was found with X-rays, which hardly see H and put it too near the atom that it is bonded to."], "notes_on_the_results": {"notes": ["DFT reaches this structure both by itself and after a learned potential has taken the relaxation's first steps. No distortion of lower symmetry was looked for, except any that an order of spins or orbitals brings, so the crystal may be unstable against one.", "Its volume ends 6% smaller than in the measured structure from which it began. The calculation leaves out thermal and zero-point expansion.", "Through its 1 N and 2 S, Cu shares corners with 2 Cu (Cu–S–Cu 70°). That count leaves out C.", "The strongest bonds, judged by their lengths, form separate Cu₄C₂₈N₄H₁₆S₈ groups, and the shortest contact between those is H–C at 2.59 Å. Between atoms other than H it is C–C at 3.37 Å.", "The formation energy is relative to N₂ molecules, H₂ molecules, fcc Cu, graphite and orthorhombic S₈.", "The CuS in the mixture lies 8 meV per atom below a measured form, which is in space group P6_3/mmc (COD 9009723).", "No moments survive from a start with parallel spins.", "The band gap is indirect, from Γ to the zone-boundary point k = (0.5, 0.5, 0). The least direct gap lies at the zone-boundary point k = (0.5, 0.5, 0). Here k is in the reciprocal axes of the conventional cell."]}, "run_times": {"relaxation_and_ground_state": ["The learned potential PET-MAD, first guess at the structure, which DFT may not use (60 atoms): 29 s on 4 vCPUs (AMD EPYC).", "r²SCAN+rVV10 single point, 2 runs (60 atoms, 16 k-points, spin-polarised): 16 to 22 s each on 16 vCPUs (Intel Xeon).", "r²SCAN+rVV10 relaxation, 3 runs (60 atoms): from 17 s (2×2×2 k-mesh, 8 steps) to 37 s (16 k-points, 9 steps) on 16 vCPUs, summing to 90 s.", "r²SCAN+rVV10 single point with band energies, 2 runs (60 atoms, 16 k-points): 9 s (bands at 8 k-points) and 27 s (bands at 14 k-points) on 16 vCPUs (AMD EPYC).", "Together these used 46 vCPU-minutes."]}}